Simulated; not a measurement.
{"formula": "Ba2B10O17", "space_group": "P-1", "property": "relaxed structure and ground state", "method": {"name": "r²SCAN", "program": "ABINIT 10.8.3", "in_general": "The crystal is relaxed with density functional theory in ABINIT, a plane-wave PAW code, using r²SCAN, a meta-GGA functional, with spin. DFT starts from a learned potential's guess (PET-MAD or PET-OMat) where that lies near the starting structure, and from the starting structure too where the guess goes far. A few collinear magnetic orders are tried wherever a moment survives, and the relaxation keeps the starting symmetry unless such an order lowers it. All this is at 0 K, for perfectly ordered crystals, without zero-point energy, spin–orbit coupling, a Hubbard U or long-range dispersion forces. ABINIT's PAW files are the JTH set, which was made with PBE.", "caveats": ["With this program's PAW files, the formation energies of some oxides, nitrides and fluorides lay 0.04 to 0.07 eV per atom from another program's in tests."]}, "values": {"volume_Å3_per_atom": 10.85, "density_g_per_cm3": 3.46, "formation_energy_eV_per_atom": -2.754, "band_gap_eV": 6.44, "least_direct_gap_eV": 6.53, "magnetic_order": "none"}, "structure": {"cell": {"a": 6.741, "b": 9.94, "c": 10.134, "alpha": 76.13, "beta": 82.77, "gamma": 72.96}, "sites": [["Ba", "2i", 0.2276, 0.4777, 0.2094], ["Ba", "2i", 0.2477, 0.0216, 0.278], ["B", "2i", 0.0145, 0.7679, 0.4746], ["B", "2i", 0.1362, 0.2497, 0.9801], ["B", "2i", 0.2157, 0.707, 0.8838], ["B", "2i", 0.2373, 0.5043, 0.5315], ["B", "2i", 0.246, 0.1078, 0.6977], ["B", "2i", 0.2688, 0.991, 0.9527], ["B", "2i", 0.273, 0.7988, 0.63], ["B", "2i", 0.3015, 0.3889, 0.783], ["B", "2i", 0.3576, 0.2441, 0.4767], ["B", "2i", 0.5027, 0.7297, 0.0108], ["O", "2i", 0.0501, 0.1349, 0.6598], ["O", "2i", 0.0691, 0.6656, 0.9764], ["O", "2i", 0.134, 0.0979, 0.0083], ["O", "2i", 0.1216, 0.6236, 0.4492], ["O", "2i", 0.1604, 0.312, 0.8332], ["O", "2i", 0.1571, 0.7768, 0.7537], ["O", "2i", 0.1667, 0.2319, 0.4301], ["O", "2i", 0.1671, 0.829, 0.5158], ["O", "2i", 0.25, 0.4975, 0.668], ["O", "2i", 0.2962, 0.2624, 0.055], ["O", "2i", 0.32, 0.0094, 0.8151], ["O", "2i", 0.3634, 0.8667, 0.0389], ["O", "2i", 0.3468, 0.3953, 0.47], ["O", "2i", 0.3968, 0.158, 0.6144], ["O", "2i", 0.4143, 0.6704, 0.9201], ["O", "2i", 0.4744, 0.8017, 0.6254], ["O", "2i", 0.4703, 0.3726, 0.8517]], "relaxed_in": "r²SCAN", "starting_structure": "a measured one from the Crystallography Open Database", "before_relaxation": {"space_group": "P-1", "cell": {"a": 6.713, "b": 9.87, "c": 10, "alpha": 76.86, "beta": 83.2, "gamma": 73.33}, "sites": [["Ba", "2i", 0.2269, 0.4766, 0.2026], ["Ba", "2i", 0.2517, 0.0198, 0.2783], ["B", "2i", 0.0182, 0.7677, 0.4733], ["B", "2i", 0.1418, 0.2532, 0.9828], ["B", "2i", 0.2059, 0.7041, 0.8825], ["B", "2i", 0.2378, 0.5043, 0.5288], ["B", "2i", 0.2439, 0.1106, 0.6989], ["B", "2i", 0.2587, 0.995, 0.9553], ["B", "2i", 0.2772, 0.8027, 0.6299], ["B", "2i", 0.3035, 0.3872, 0.7813], ["B", "2i", 0.3543, 0.2433, 0.4757], ["B", "2i", 0.487, 0.7331, 0.0173], ["O", "2i", 0.0475, 0.135, 0.6623], ["O", "2i", 0.0517, 0.6559, 0.9628], ["O", "2i", 0.123, 0.1037, 0.0101], ["O", "2i", 0.1233, 0.6236, 0.4456], ["O", "2i", 0.1565, 0.3162, 0.8349], ["O", "2i", 0.157, 0.7825, 0.7529], ["O", "2i", 0.1627, 0.2303, 0.429], ["O", "2i", 0.1735, 0.8308, 0.5133], ["O", "2i", 0.248, 0.4976, 0.6664], ["O", "2i", 0.3154, 0.2558, 0.0539], ["O", "2i", 0.3202, 0.0135, 0.8183], ["O", "2i", 0.3457, 0.8702, 0.0435], ["O", "2i", 0.3471, 0.3961, 0.4653], ["O", "2i", 0.3942, 0.1611, 0.6153], ["O", "2i", 0.3974, 0.6653, 0.9311], ["O", "2i", 0.4782, 0.8061, 0.6269], ["O", "2i", 0.4793, 0.3664, 0.8446]]}}, "measured": ["Measured at an unlisted temperature: a = 6.713 Å, b = 9.870 Å, c = 10.000 Å, α = 76.86°, β = 83.20° and γ = 73.33° (Liu et al., Dalton Transactions, 2014; COD 7031260). The relaxed volume is 1.9% larger. In the measured cell, the relaxed fractional coordinates put every atom within 0.24 Å of its measured place."], "notes_on_the_results": {"notes": ["Relaxed Ba₂B₁₀O₁₇: space group P-1, 58 atoms in the primitive cell, 10.85 Å³ per atom, 3.46 g/cm³", "Neighbours: Ba1 and Ba2 have 10 O at 2.71 to 3.28 Å [1 more O at 3.41 to 3.46 Å]. B1, B2, B9 and B10 have 4 O at 1.44 to 1.51 Å. B3, B4, B5, B6, B7 and B8 have 3 O at 1.35 to 1.40 Å. O1, O2, O3, O4, O5, O6, O8, O11, O12, O15 and O17 have 2 B at 1.35 to 1.51 Å (119 to 137° apart) and 1 Ba at 2.75 to 3.08 Å. O7 and O10 have 2 B at 1.44 to 1.47 Å (119 to 121° apart) and 2 Ba at 2.78 to 2.98 Å. O9 has 2 B at 1.38 and 1.39 Å (136° apart) and 1 Ba at 3.26 Å. O13 and O14 have 2 B at 1.36 to 1.47 Å (122 to 139° apart) and 1 Ba at 2.71 to 2.72 Å. O16 has 2 B at 1.36 and 1.48 Å (127° apart) and 2 Ba at 3.15 and 3.28 Å. The shortest Ba–B distance is 3.14 Å.", "Formation energy: −2.754 eV per atom, from bcc Ba (space group Im-3m), α-rhombohedral B (space group R-3m) and O₂ molecules.", "Magnetism: no moments survive from a start with parallel spins.", "Band gap (r²SCAN): 6.44 eV, indirect, from the zone-boundary point k = (0.5, 0, 0) to Γ. The least direct gap is 6.53 eV, at Γ. Here k is in the reciprocal axes of the conventional cell."]}, "run_times": {"this_calculation": ["The learned potential PET-MAD, first guess at the structure, which DFT may not use (58 atoms): 33 s on 4 vCPUs (AMD EPYC).", "ABINIT, r²SCAN single point, 2 runs (58 atoms): 25 min (40 k-points) and 26 min (12 k-points, spin-polarised, light settings) on 16 vCPUs.", "The learned potential PET-OMat, finite-difference Hessian to precondition DFT's relaxation (58 atoms): 25 s on 4 vCPUs (Intel Xeon).", "ABINIT, r²SCAN relaxation (58 atoms, 12 k-points, 11 steps): 6.3 h on 16 vCPUs (AMD EPYC).", "ABINIT, r²SCAN single point with band energies (58 atoms, 18 k-points, bands at 121 k-points): 57 min on 16 vCPUs (Intel Xeon).", "Together these used 129 vCPU-hours."]}}